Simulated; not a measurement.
{"formula": "Zr2Zn2Ga", "space_group": "Cmmm", "property": "Bader charges", "method": {"name": "r²SCAN, with Bader's analysis of the density", "program": "our DFT code", "known_error": "In our tests on over 100 crystals, our DFT code's and VASP's mean charges of an element differed by 0.01 e in the median, and by about 0.3 e at most, in perchlorates, where our DFT code's match a calculation with all the electrons."}, "notes": ["A Bader charge is not an oxidation state: in a salt it's usually smaller, and in an alloy it also counts how the atoms share the space.", "Our own script averages the atoms' charges, and gives any maximum of the density on a bond between two like atoms of a non-metal or metalloid to those atoms.", "Electrons between the atoms, as in an electride, count as an atom's unless the density has a maximum there."], "structure": {"cell": {"a": 4.218, "b": 13.141, "c": 3.168}, "sites": [["Zr", "4i", 0, 0.1167, 0], ["Zn", "4j", 0, 0.2997, 0.5], ["Ga", "2c", 0.5, 0, 0.5]], "relaxed_in": "r²SCAN", "starting_structure": "a calculated one from the Alexandria database"}, "values": {"mean_charges_e": {"Zr": 1.18, "Zn": -0.73, "Ga": -0.9}, "mean_basin_volumes_Å3": {"Zr": 16.2, "Zn": 17.0, "Ga": 21.3}}, "ground_state": {"method": "r²SCAN", "program": "our DFT code", "energy_above_hull_meV_per_atom": 67, "magnetic_order": "none"}, "run_times": {"this_property": ["Our DFT code, r²SCAN single point with Bader charges (5 atoms, 960 k-points): 20 s on 4 vCPUs (AMD EPYC)."]}}